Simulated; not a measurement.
{"formula": "HfZrN2", "space_group": "R-3m", "property": "surface energy and work function", "of": {"face": "(1 0 -1 1)", "terminations": ["Zr, with N at 0.68 Å beneath it as cut", "N, with Hf at 0.70 Å beneath it as cut"]}, "method": {"name": "r²SCAN on a slab", "program": "dft", "known_error": "In our r²SCAN tests, work functions were 0.2 eV too low on average and up to 0.7 (37 faces of 16 crystals), and five elements' mean surface energies within 21% of measurement; compounds' are untested."}, "notes": ["The surface stress is rough: in our test on one face of a metal, it went from 0.8 to 1.9 N/m with the mesh and the thickness.", "The slab's two sides differ, so its energy and stress are their means, and any pair of numbers is in the order of the terminations.", "The slab is bare and stoichiometric. A learned potential (PET-OMat) chose its cut and starting positions, from which r²SCAN relaxed it, with its middle held. A reconstruction may have been missed, and no other thickness was tried.", "The values leave out spin–orbit coupling."], "values": {"mean_surface_energy_J_per_m2": 2.36, "work_function_eV": [3.37, 3.49], "mean_tensile_surface_stress_averaged_over_directions_N_per_m": 0.3, "outer_atoms_move_out_from_slab_middle_A": [{"Zr": -0.18}, {"N": -0.25}]}, "structure": {"cell": {"a": 3.216, "c": 15.854}, "sites": [["Hf", "3a", 0, 0, 0], ["Zr", "3b", 0, 0, 0.5], ["N", "6c", 0, 0, 0.2538]], "relaxed_in": "r²SCAN", "starting_structure": "a calculated one from the Materials Project", "slab": {"atoms": 24, "thickness_A": 16.5, "surface_cell": {"a": 3.22, "b": 5.6, "gamma": 106.7}}}, "ground_state": {"method": "r²SCAN", "program": "dft", "energy_above_hull_meV_per_atom": 50, "magnetic_order": "none"}, "notes_on_the_results": {"notes": ["The cut breaks 17.4 Hf–Zr (3.23 Å), 17.4 Zr–N (2.31 Å), 11.6 Hf–Hf (3.22 Å), 11.6 Hf–N (2.24 Å) and 11.6 Zr–Zr (3.22 Å) bonds per nm², for the two new faces together.", "Another cut of this face gives 2.28 J/m², as the mean of its two sides.", "Another cut of this face gives 2.31 J/m².", "The remaining notes are on the crystal's structure and ground state.", "The crystal lies 50 meV per atom above another structure of this formula, one from Alexandria in space group P6_3/mmc."]}, "run_times": {"this_property": ["The learned potential PET-OMat, first guess at the structure, which DFT may not use (4 atoms): 9 s on 4 vCPUs (Intel Xeon).", "The learned potential PET-OMat, screening and relaxations of candidate slabs, 3 runs (at most 112 atoms): from 26 s (1 face) to 95 s (13 faces) on 16 vCPUs, summing to 2.6 min.", "r²SCAN relaxation in a fixed cell (28 atoms, 72 k-points, cell with vacuum, 6 steps): 4 s on one H100 GPU.", "r²SCAN single point (28 atoms, 153 k-points, cell with vacuum): 47 s on 16 vCPUs (Intel Xeon).", "r²SCAN single point (4 atoms, 4,437 k-points): 50 s on 4 vCPUs (Intel Xeon 6975P-C).", "r²SCAN relaxation in a fixed cell, 5 runs (cell with vacuum): from 30 s (24 atoms, 84 k-points, 6 steps) to 2.2 min (48 atoms, 42 k-points, 6 steps) on 16 vCPUs (AMD EPYC), summing to 5.7 min.", "r²SCAN single point, 8 runs: from 19 s (24 atoms, 170 k-points, cell with vacuum) to 2.3 min (48 atoms, 90 k-points, cell with vacuum) on 16 vCPUs (AMD EPYC), summing to 6.4 min.", "r²SCAN single point (4 atoms, 4,080 k-points): 80 s on 4 vCPUs (AMD EPYC).", "Together these used 4.3 vCPU-hours and 4 s of an H100.", "These runs were for 6 cuts of its faces together."]}}